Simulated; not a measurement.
{"formula": "Sc5Zn2Sb", "space_group": "I4/mcm", "property": "plasma frequency and Fermi velocity", "method": {"name": "r²SCAN", "program": "The DFT code and BoltzTraP2 26.3.1", "known_error": "In our tests on 28 metals, its plasma frequencies missed the measured ones by 13% in the median and were mostly too high, most of all in the magnets Fe and FeSn, at 1.7 and 2.6 times the measured."}, "notes": ["BoltzTraP2 interpolated the bands from 399 irreducible k-points. The sums over the Fermi surface are at 300 K, without spin–orbit coupling. The plasma frequency is Drude's, unscreened. All electrons are taken to have one mean free path λ, which isn't calculated. Correlations that make electrons heavier are left out."], "values": {"plasma_frequency_eV": 1.77, "rms_fermi_velocity_1e5_m_per_s": 1.87, "resistivity_times_mean_free_path_1e-16_ohm_m2": 32.6, "lowest_plasma_frequency_eV": 1.63, "highest_plasma_frequency_eV": 2.03, "resistivity_times_mean_free_path_along_best_axis_1e-16_ohm_m2": 24.3, "resistivity_times_mean_free_path_along_worst_axis_1e-16_ohm_m2": 39.3}, "structure": {"cell": {"a": 7.499, "c": 12.048}, "sites": [["Sc", "4c", 0, 0, 0], ["Sc", "16l", 0.1556, 0.6556, 0.1449], ["Zn", "8h", 0.3644, 0.8644, 0], ["Sb", "4a", 0, 0, 0.25]], "relaxed_in": "r²SCAN", "starting_structure": "a calculated one from the Alexandria database"}, "ground_state": {"method": "r²SCAN", "program": "dft", "energy_above_hull_meV_per_atom": 15, "magnetic_order": "none"}, "notes_on_the_results": {"notes": ["The plasma frequency is 1.63 eV in the ab plane and 2.03 along c, with a root mean square of 1.77. On their own k-mesh, these sums have 0.73 states per eV and atom at the Fermi level.", "The resistivity times λ is 39.3 × 10⁻¹⁶ Ω m² in the ab plane and 24.3 along c, with a harmonic mean of 32.6."]}, "run_times": {"this_property": ["r²SCAN single point with band energies, 7 runs (16 atoms, 128 k-points): from 7 s (bands at 30 k-points) to 43 s (bands at 320 k-points) on 16 vCPUs (AMD EPYC), summing to 3.5 min.", "BoltzTraP2, band interpolation and Boltzmann transport, 4 runs (16 atoms): from 4 s (11 bands, 30 irreducible k-points) to 7 s (12 bands, 66 irreducible k-points) on 4 vCPUs, summing to 23 s.", "Together these used 57 vCPU-minutes."]}}